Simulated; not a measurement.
{"formula": "GaS", "space_group": "R-3m", "property": "spin–orbit splittings at the band edges", "method": {"name": "r²SCAN with spin–orbit coupling", "program": "dft", "known_error": "In our tests on 11 semiconductors with no atom heavier than tellurium, r²SCAN's split-off energies were typically 5% under the measured ones (in Carrier and Wei, arXiv:cond-mat/0403409), while its gaps are usually too narrow, and its spin splittings have had only one test against measurement (Sakano et al., arXiv:1205.3005)."}, "notes": ["The bands, and so the gap, were made self-consistent with spin–orbit coupling, with no atom moved.", "The crystal has an inversion, which with time reversal keeps every level twofold, so no band's spins are split.", "Coordinates of k are in the reciprocal axes of the conventional cell.", "The remaining notes are on the crystal's structure and ground state.", "A real form can lie above another if it is made at high pressure or temperature. DFT can also misrank two forms, as r²SCAN puts rutile above anatase, and hcp Co above bcc.", "The gap in r²SCAN+rVV10 is typically 20 to 30% too narrow, by our tests."], "values": {"r²SCAN_gap_without_the_coupling_eV": 1.99, "r²SCAN_gap_with_the_coupling_eV": 1.99, "valence_top_at": "zone-boundary point k = (0, 0, 1.5)", "conduction_bottom_at": "zone-boundary point k = (0, 0.5, 1)", "valence_spin_splitting_meV": 0, "valence_spin_splitting_coefficient_α_eV_Å": 0, "conduction_spin_splitting_meV": 0, "conduction_spin_splitting_coefficient_α_eV_Å": 0}, "measured": ["Measured on GaS (3-layer polytype, R-3m): band gap 2.55 eV (film, room-temperature photoluminescence)."], "structure": {"cell": {"a": 3.588, "c": 23.256}, "sites": [["Ga", "6c", 0, 0, 0.0523], ["S", "6c", 0, 0, 0.2351]], "relaxed_in": "r²SCAN+rVV10", "starting_structure": "a calculated one from the Materials Project"}, "ground_state": {"method": "r²SCAN+rVV10", "program": "dft", "energy_above_hull_meV_per_atom": 6, "magnetic_order": "none"}, "notes_on_the_results": {"notes": ["Without the coupling, neither edge is a threefold level that lies clear of the other bands, so no split-off energy is given.", "The remaining notes are on the crystal's structure and ground state.", "The crystal lies 6 meV per atom above another structure of this formula, a measured one (COD 9008966) in space group P6_3/mmc."]}, "run_times": {"this_property": ["r²SCAN single point, 2 runs (4 atoms): 2 s (100 k-points) and 4 s (512 k-points) on 4 vCPUs (AMD EPYC).", "r²SCAN single point with band energies, 2 runs (4 atoms, 100 k-points): 3 s (bands at 94 k-points) and 5 s (bands at 25 k-points) on 4 vCPUs (AMD EPYC).", "r²SCAN+SOC single point with band energies (4 atoms, 100 k-points, with a search for the band edges): 30 s on 4 vCPUs (AMD EPYC).", "Together these used 2.9 vCPU-minutes."]}}